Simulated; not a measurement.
{"property": "formation energy and charge levels of a defect in a 2D semiconductor or insulator", "host": "monolayer MoSe₂ (2H)", "formula": "MoSe2", "defect": "Tl on a site of Se", "symbol": "Tl_Se", "series": ["Atoms on a site of Se, in monolayer MoSe₂, with what is put in changing", "Monolayers with Tl on the site of an anion, with the host changing"], "method": "Plane-wave PAW DFT in our DFT code, on a free-standing monolayer that repeats only in its plane, with no symmetry and no vibrations. r²SCAN+rVV10 made 83 rough relaxations in a cell of 48 sites at one k-point, from different sites, remade bonds, random moves and net spins, and from the lowest neutral shapes among 120 relaxations in a learned potential. The search had no starts from the learned potential PET-MAD. In 3,051 other cases its starts gave a neutral form over 0.1 eV (4% of a typical gap) below the other first starts' in 1.0%, and such a form of another defect in 2.4%. That test covered only neutral states. r²SCAN+rVV10 relaxed the lowest few at each charge in the main cell of 108 sites at Γ, and HSE06, which has no dispersion here, relaxed the lowest few of those, and each charge's shape at the next. r²SCAN+rVV10 also tried HSE06's lowest. rev-vdW-DF2 relaxed only r²SCAN+rVV10's lowest, or failing that HSE06's. Each of these three functionals has its own lattice, which is held. Forces were brought under 0.025 eV/Å. The charges from −2 to +2 were tried. The screened hybrid is a single point on HSE06's structure. It is r²SCAN with a share of exact exchange that follows the sheet's calculated screening, from 6% at short range to 100% at long range. Spin–orbit coupling is only in the values that name it, which are single points with any moment along the normal. Each listed charge's lowest state in the main cell was tested by our DFT code's search for lower electronic states. A charged cell is corrected to a lone defect by our own form of the dielectric-slab correction (after Komsa and others, Phys. Rev. X 4, 031044), with r²SCAN+rVV10's static polarisabilities and the far atoms' potentials.", "lab_check_and_known_error": "This kind missed its lab check for levels, sites and ionisation energies, and passed it for the type of doping. The levels were measured by tunnelling in Mo and W dichalcogenides on substrates, while these sheets are free, and are themselves uncertain by 0.1 to 0.35 eV. With spin–orbit shifts added, HSE06's one-electron levels missed 21 measured depths by 0.30 eV on average (14% of the gap, against a mark of 10%), mostly by being shallower, and ordered 87% of clearly different pairs rightly. Its charge transition levels missed 12 by 0.29 eV (15%), the screened hybrid's by 0.27 (14%), and both ordered only 55% rightly. HSE06 had the measured type of doping in 24 of 26 cases, and the site, shape or spin in 10 of 14, some of them measured on thicker crystals, and two hosts' ionisation energies missed by 3% on average. Before doubtful measurements were set aside those were 25 of 29, 10 of 15 and, for three hosts, 6%. No formation energy was checked against a measurement. In r²SCAN+rVV10, and mostly in Mo and W dichalcogenides, a cell about twice as large moved formation energies and levels by 0.02 eV on average (under 1% of the mean energy or gap), though a shallow carrier's can move by 0.2. In that functional VASP repeated 49 formation energies to 0.02 eV on average (0.7% of their mean size), and 99 levels to under 0.01 eV (0.3% of the gap). In 59 cases from across this kind, a search with three times the starts found an HSE06 state that was over 0.1 eV lower (4% of a typical gap) at 10 of 195 charges, by up to 0.85 eV, though at none in a Mo or W dichalcogenide.", "definitions": "A defect counts as named while its guests stay near their sites and no other atom leaves its own by most of a bond. Other defects of the same atoms, such as swaps, weren't searched in full. Charge transition levels are thermodynamic, between the lowest shapes and spins found at each charge, and include the weakly screened energy of charging a sheet in vacuum. Of the band gaps, only the screened hybrid's and G₀W₀'s have that energy too, so a level just beyond another method's edge (a negative depth) can be inside a free sheet's gap. The screened hybrid's depths can be a few tenths of an eV too large, as its gap is mostly wider than G₀W₀'s and lacks spin–orbit coupling. A substrate or a dielectric would narrow the gap, and make donors and acceptors shallower. A carrier spreads over the cell if its mean weight on the outer half of the atoms is over 60% of that on all. A charge that is only such a carrier isn't counted, and a method that doesn't hold a charge has no value for its levels. A defect that is positive at mid-gap acts as a donor, and one that is negative as an acceptor, while a neutral one may still be a deep trap. There two charges are given where a level lies within 0.1 eV, and a neutral defect's spread carrier counts as given up. The screening length is 2π times the in-plane polarisability. One-electron levels are Kohn–Sham eigenvalues above that method's valence band, aligned by the far atoms with no charge correction. They're among the ten bands on either side of the last filled one, less those that spread over the cell. Without spin or spin–orbit coupling each holds two electrons. HSE06's solid reservoirs have r²SCAN+rVV10's cells, which are scaled to its own minimum unless they hold layers, chains or molecules. In a limit that is rich in one of the host's elements, the monolayer sets the other's, and no further compound is considered. A method in which the monolayer is unstable against its elements has no such limits. Heights count from the bent sheet, and nearest atoms are in Å from the defect's middle, with z along the normal. Moments are Hirshfeld's. A small v is a vacancy.", "notes": ["At the charge +2, r²SCAN+rVV10 didn't hold a further hole at the defect.", "In r²SCAN+rVV10 the level to the charge -2 lies well inside the conduction band, and isn't listed."], "host_values": {"lattice_constants_Å": {"HSE06": [3.281], "r²SCAN+rVV10": [3.304], "rev-vdW-DF2": [3.304]}, "bonds_in_HSE06_Å": {"Mo–Se": [2.51]}, "band_gap_eV": {"HSE06": 1.98, "screened hybrid": 2.44, "r²SCAN+rVV10": 1.57, "rev-vdW-DF2": 1.49, "r²SCAN+rVV10 with spin–orbit coupling": 1.46, "G₀W₀ from r²SCAN, on HSE06's structure": 2.18}, "valence_band_from_the_vacuum_eV": {"HSE06": -5.72, "screened hybrid": -5.99, "r²SCAN+rVV10": -5.58, "rev-vdW-DF2": -5.53, "r²SCAN+rVV10 with spin–orbit coupling": -5.48}, "static_screening_length_in_r²SCAN+rVV10_Å": 49.5, "carriers_trapped_by_the_perfect_sheet": {"about": "In the same cells and methods, the sheet with no defect was searched for a pair of holes or of electrons that traps itself, from joined atoms and broken bonds, and in HSE06 for a single carrier, from a few distortions. A positive depth means that they are lower trapped than in the band, and a negative one that the state is metastable. No barrier to trapping was calculated, and none of this was checked against a measurement.", "states": [{"carriers": "an electron", "structure_in_HSE06": "No bond is made or broken. The largest moment is 0.53 μB, on Mo.", "transition": "(0/-1)", "below_the_conduction_band_eV": {"HSE06": -0.29, "screened hybrid": -0.07}}]}, "formation_energy_eV_per_formula_unit": {"HSE06": -2.31, "r²SCAN+rVV10": -2.05, "rev-vdW-DF2": -1.85}}, "formation_energy_when_neutral_eV": {"from hcp Tl and solid Se (P3_121)": {"HSE06": 2.55, "r²SCAN+rVV10": 2.58, "rev-vdW-DF2": 2.47}, "on the two limits": "They are lower bounds, since a guest's own compounds with the host's elements may form first, which can raise them by several eV.", "Mo-rich, with Tl from hcp Tl": {"HSE06": 1.39, "r²SCAN+rVV10": 1.55, "rev-vdW-DF2": 1.55}, "Se-rich, with Tl from hcp Tl": {"HSE06": 2.55, "r²SCAN+rVV10": 2.58, "rev-vdW-DF2": 2.47}}, "charge_with_the_Fermi_level_at_mid_gap": {"HSE06": "0", "screened hybrid": "0", "r²SCAN+rVV10": "0", "rev-vdW-DF2": "0"}, "charges_stable_within_the_gap": {"HSE06": [1, 0, -1], "screened hybrid": [1, 0, -1]}, "charge_transition_levels": [{"transition": "(+1/0)", "from_the_vacuum_eV": {"HSE06": -5.15, "screened hybrid": -5.15, "r²SCAN+rVV10": -5.17, "rev-vdW-DF2": -5.09, "r²SCAN+rVV10 with spin–orbit coupling": -5.18}, "above_the_valence_band_eV": {"HSE06": 0.57, "screened hybrid": 0.83, "r²SCAN+rVV10": 0.41, "rev-vdW-DF2": 0.44, "r²SCAN+rVV10 with spin–orbit coupling": 0.3}, "below_the_conduction_band_eV": {"HSE06": 1.41, "screened hybrid": 1.6, "r²SCAN+rVV10": 1.16, "rev-vdW-DF2": 1.05, "r²SCAN+rVV10 with spin–orbit coupling": 1.16}}, {"transition": "(0/-1)", "from_the_vacuum_eV": {"HSE06": -4.26, "screened hybrid": -4.24, "r²SCAN+rVV10": -4.27, "rev-vdW-DF2": -4.2, "r²SCAN+rVV10 with spin–orbit coupling": -4.28}, "above_the_valence_band_eV": {"HSE06": 1.46, "screened hybrid": 1.75, "r²SCAN+rVV10": 1.31, "rev-vdW-DF2": 1.33, "r²SCAN+rVV10 with spin–orbit coupling": 1.2}, "below_the_conduction_band_eV": {"HSE06": 0.51, "screened hybrid": 0.69, "r²SCAN+rVV10": 0.26, "rev-vdW-DF2": 0.16, "r²SCAN+rVV10 with spin–orbit coupling": 0.26}}], "agreement_of_the_methods": "HSE06, r²SCAN+rVV10 and rev-vdW-DF2 agree on the sign of the formation energy from the elements, and span 0.11 eV, or 4% of the largest. HSE06, screened hybrid, r²SCAN+rVV10 and rev-vdW-DF2 agree on its charge at mid-gap. From the vacuum, the 4 functionals' (+1/0) levels span 0.08 eV, or 4% of HSE06's gap. From the vacuum, the 4 functionals' (0/-1) levels span 0.07 eV, or 4% of HSE06's gap.", "states": [{"charge": 1, "method": "HSE06", "net_spin_μB": 0, "structure": "One Tl lies 1.49 Å outwards from a site of Se, with 2 Se at 3.50 Å and 3 Mo at 3.67 (×2) and 3.68 Å.", "Bader_charges_e": ["Tl +0.59"], "one_electron_levels_in_the_gap_eV": {"HSE06": ["1.35 (×2): empty, 70% on Mo, 27% on Se"], "r²SCAN+rVV10 with spin–orbit coupling": ["0.81 (×4): empty"]}, "charge_correction_eV": 0.81, "nearest_atoms": ["Tl 0.01 0.00 3.07", "Mo -0.01 -1.81 -0.12", "Mo 1.56 0.90 -0.12", "Mo -1.57 0.91 -0.12", "Se 1.58 2.76 1.59", "Se 1.59 -2.75 1.59", "Se -3.19 0.00 1.59", "Se -1.60 -2.75 1.59", "Se -1.60 2.76 1.59", "Se 3.18 0.00 1.59", "Se -0.01 0.00 -1.81"]}, {"charge": 0, "method": "HSE06", "net_spin_μB": 1, "structure": "One Tl lies 1.28 Å outwards from a site of Se, with 3 Mo at 3.48 and 3.52 (×2) Å.", "largest_moments_μB": ["Mo 0.63", "Mo 0.62", "Mo -0.28", "Mo -0.10"], "Bader_charges_e": ["Tl +0.50"], "one_electron_levels_in_the_gap_eV": {"HSE06": ["0.46: up, filled, 68% on Mo, 29% on Se", "1.61: up, empty, 70% on Mo, 25% on Se, 5% on Tl", "1.63: down, empty, 69% on Mo, 25% on Se, 6% on Tl", "1.79: down, empty, 65% on Mo, 29% on Se, 6% on Tl"], "r²SCAN+rVV10 with spin–orbit coupling": ["0.50: filled", "1.05: empty", "1.11: empty", "1.23: empty"]}, "nearest_atoms": ["Tl 0.00 0.02 2.86", "Mo 0.00 -1.81 -0.10", "Mo 1.64 0.87 -0.13", "Mo -1.64 0.87 -0.13", "Se 1.61 -2.77 1.59", "Se -1.61 -2.77 1.59", "Se 1.61 2.73 1.58", "Se -1.61 2.73 1.58", "Se 3.22 -0.03 1.60", "Se -3.22 -0.03 1.60", "Se 0.00 0.00 -1.79"]}, {"charge": -1, "method": "HSE06", "net_spin_μB": 2, "structure": "One Tl lies 1.12 Å outwards from a site of Se, with 3 Mo at 3.39 Å.", "largest_moments_μB": ["Mo 0.69", "Mo 0.69", "Mo 0.69", "Mo -0.12", "Mo -0.12", "Mo -0.12"], "Bader_charges_e": ["Tl +0.39"], "one_electron_levels_in_the_gap_eV": {"HSE06": ["0.67 (×2): up, filled, 70% on Mo, 27% on Se", "0.29: down, filled, 54% on Mo, 30% on Tl, 16% on Se"], "r²SCAN+rVV10 with spin–orbit coupling": ["0.16: filled", "0.72 (×2): filled", "1.42: empty"]}, "charge_correction_eV": 0.71, "nearest_atoms": ["Tl 0.00 0.00 2.71", "Mo 0.00 -1.87 -0.12", "Mo 1.62 0.94 -0.12", "Mo -1.62 0.94 -0.12", "Se 1.61 -2.78 1.60", "Se 3.21 0.00 1.60", "Se 1.60 2.78 1.60", "Se -1.61 -2.78 1.60", "Se -1.60 2.78 1.60", "Se -3.21 0.00 1.60", "Se 0.00 0.00 -1.76"], "next_states_found": [{"higher_by_eV": {"HSE06": 0.31}, "net_spin_μB": 0, "structure": "One Tl lies 1.13 Å outwards and 0.10 Å sideways from a site of Se, with 3 Mo at 3.36 (×2) and 3.39 Å."}]}], "lowest_neutral_shapes_of_the_search": [{"method": "r²SCAN+rVV10, roughly, in the small cell", "above_the_lowest_eV": 0.0, "net_spin_μB": 1, "structure": "One Tl lies 1.21 Å outwards from a site of Se, with 3 Mo at 3.42, 3.46 and 3.48 Å."}, {"method": "r²SCAN+rVV10, roughly, in the small cell", "above_the_lowest_eV": 0.49, "net_spin_μB": 3, "structure": "One Tl lies 0.72 Å outwards from a site of Se, with 3 Mo at 3.11 Å."}], "run_times": ["r²SCAN+rVV10 single point in our DFT code (48 atoms): 16 s on 4 vCPUs (AMD EPYC).", "r²SCAN+rVV10 rough relaxations of the search, up to eight in turn, in our DFT code, 22 runs (48 atoms): 47 to 8,408 s each on 4 vCPUs (AMD EPYC 9755).", "relaxations with a learned potential, and not DFT (48 atoms): 4 s on one shared H100.", "r²SCAN+rVV10 single point in our DFT code, 5 runs (108 atoms): 37 to 224 s each on 16 vCPUs (AMD EPYC, AMD EPYC 9755).", "r²SCAN+rVV10 relaxation in our DFT code, 10 runs (108 atoms): 127 to 2,382 s each on 16 vCPUs (AMD EPYC 9755).", "HSE06 single point in our DFT code (108 atoms): 18 s on one H200.", "HSE06 relaxation in our DFT code, 8 runs (108 atoms): 12 to 30 s each on one H100.", "HSE06 search for a lower electronic state in our DFT code, 3 runs (108 atoms): 47 to 58 s each on one H100.", "r²SCAN+rVV10 search for a lower electronic state in our DFT code, 4 runs (108 atoms): 515 to 2,206 s each on 16 vCPUs (AMD EPYC 9755).", "screened hybrid single point in our DFT code (108 atoms): 23 s on one H200.", "screened hybrid single point with a search for a lower electronic state in our DFT code, 3 runs (108 atoms): 41 to 132 s each on one H100.", "rev-vdW-DF2 single point in our DFT code (108 atoms): 30 s on 16 vCPUs (AMD EPYC).", "rev-vdW-DF2 relaxation with a search for a lower electronic state in our DFT code, 3 runs (108 atoms): 119 to 431 s each on 16 vCPUs (AMD EPYC 9755).", "r²SCAN+rVV10 spin–orbit single point in our DFT code (108 atoms): 14 s on one H200.", "r²SCAN+rVV10 spin–orbit single point with a search for a lower electronic state in our DFT code, 3 runs (108 atoms): 21 to 45 s each on one H100."]}